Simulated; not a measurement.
{"formula": "La3CoSn2", "space_group": "Pnma", "property": "Mössbauer parameters", "of": {"nucleus": "119Sn"}, "method": {"name": "r²SCAN", "program": "dft", "known_error": "In our tests its isomer shifts missed 27 measured ones by 0.12 mm/s on average, and its splittings were typically a quarter off, and too large for tin(II)."}, "notes": ["The parameters are for atoms at rest. Velocities are for the γ ray of 23.87 keV. The splitting has the sign of eQVzz, for the excited level's tabulated quadrupole moment Q of −132 mb (Stone, IAEA, INDC(NDS)-0833, 2021). A site's number counts its element's sites in the structure's order.", "The hyperfine field rests on the calculated magnetic order, leaves out its orbital and dipolar parts, and isn't given as a value. At Sb in Pd₂MnSb it was 15% too large (Phys. Rev. C 13, OSTI 7362589).", "The isomer shift is against CaSnO₃ or SnO₂, from the density at the nucleus by a straight line that is fitted to the measured shifts of 27 sites. How well it ranks similar crystals hasn't been tested.", "Spin–orbit coupling is left out, which can move the gradients at and beside Sn. In our tests it moved some heavy elements' by next to nothing, and Bi's in Bi₂Se₃ by over half.", "The gradients are those of the magnetic state, whose order, uneven filling of the orbitals or slight distortion can give a site a gradient or an asymmetry that the structure's symmetry forbids.", "The remaining notes are on the crystal's structure and ground state.", "r²SCAN puts the magnetic metals Cr, Fe and Co too low in energy beside many of their compounds, so one that has been made can seem unstable, most of all where that element is among its competing phases.", "r²SCAN can give a metal moments that are too large, or that the real one lacks, and can choose the wrong order."], "structure": {"cell": {"a": 12.829, "b": 4.598, "c": 12.229}, "sites": [["La", "4c", 0.0542, 0.25, 0.1322], ["La", "4c", 0.2298, 0.25, 0.7965], ["La", "4c", 0.3775, 0.25, 0.0567], ["Co", "4c", 0.1304, 0.25, 0.3733], ["Sn", "4c", 0.3066, 0.25, 0.4952], ["Sn", "4c", 0.4841, 0.25, 0.8165]], "relaxed_in": "r²SCAN", "starting_structure": "a guess, made by putting other elements into a known structure and scaling its cell"}, "values": {"sites": {"Sn1": {"isomer_shift_mm_per_s": 1.84, "quadrupole_splitting_mm_per_s": -0.38, "Vzz_1e21_V_per_m2": 4.41, "asymmetry": 0.5, "Vzz_axis": "along c", "contact_hyperfine_field_T": null}, "Sn2": {"isomer_shift_mm_per_s": 1.84, "quadrupole_splitting_mm_per_s": -0.31, "Vzz_1e21_V_per_m2": 3.75, "asymmetry": 0.07, "Vzz_axis": "along b", "contact_hyperfine_field_T": null}}, "mean_isomer_shift_mm_per_s": 1.84}, "ground_state": {"method": "r²SCAN", "program": "dft", "energy_above_hull_meV_per_atom": 81, "magnetic_order": "ferrimagnetic"}, "notes_on_the_results": {"notes": ["At Sn1 the calculation gives a contact hyperfine field of +0.4 T, counted as positive along the crystal's net spin moment.", "At Sn2 the calculation gives a contact hyperfine field of +12.7 T, counted as positive along the crystal's net spin moment.", "By Löwdin's projections, Sn1's valence shell holds 1.41 s and 3.24 p electrons, of which the p orbital along the axis of Vzz holds 1.06 electrons, and the two across it 1.09 each on average; Sn2's valence shell holds 1.37 s and 3.22 p electrons, of which the p orbital along the axis of Vzz holds 1.06 electrons, and the two across it 1.08 each on average. These counts move charge from anions to cations, so they compare only between sites with like neighbours, and to about 0.03 electron. In our tests an imbalance of under 0.2 electron followed the gradient poorly. In a few test crystals an s electron was worth about +3.6 mm/s of shift, and a p electron −0.4."]}, "run_times": {"this_property": ["r²SCAN single point with electric field gradients, 2 runs (24 atoms, spin-polarised): 4.6 min (126 k-points) and 8.3 min (264 k-points) on 16 vCPUs (Intel Xeon).", "r²SCAN single point (24 atoms, 144 k-points, spin-polarised): 6.9 min on 16 vCPUs (Intel Xeon).", "Together these used 5.3 vCPU-hours."]}}